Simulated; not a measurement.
{"formula": "Sc2WFe5B2", "space_group": "P4/mbm", "property": "Bader charges", "method": {"name": "r²SCAN, with Bader's analysis of the density", "program": "our DFT code", "known_error": "In our tests on over 100 crystals, our DFT code's and VASP's mean charges of an element differed by 0.01 e in the median, and by about 0.3 e at most, in perchlorates, where our DFT code's match a calculation with all the electrons."}, "notes": ["Sites are numbered by element in the order of the structure's list, and are given only where an element's atoms differ by 0.05 e or more.", "A Bader charge is not an oxidation state: in a salt it's usually smaller, and in an alloy it also counts how the atoms share the space.", "Our own script averages the atoms' charges, and gives any maximum of the density on a bond between two like atoms of a non-metal or metalloid to those atoms.", "Electrons between the atoms, as in an electride, count as an atom's unless the density has a maximum there.", "The values leave out spin–orbit coupling.", "The remaining notes are on the crystal's structure and ground state.", "r²SCAN puts the magnetic metals Cr, Fe and Co too low in energy beside many of their compounds, so one that has been made can seem unstable, most of all where that element is among its competing phases.", "r²SCAN can give a metal moments that are too large, or that the real one lacks, and can choose the wrong order."], "structure": {"cell": {"a": 9.086, "c": 2.961}, "sites": [["Sc", "4g", 0.1751, 0.6751, 0], ["W", "2a", 0, 0, 0], ["Fe", "2c", 0, 0.5, 0.5], ["Fe", "8j", 0.0656, 0.2211, 0.5], ["B", "4g", 0.3815, 0.8815, 0]], "relaxed_in": "r²SCAN", "starting_structure": "a calculated one from the Alexandria database"}, "values": {"mean_charges_e": {"Sc": 1.51, "W": -0.13, "Fe": -0.2, "B": -0.93}, "charges_of_unlike_sites_e": {"Fe1": -0.13, "Fe2": -0.22}, "mean_basin_volumes_Å3": {"Sc": 10.0, "W": 17.8, "Fe": 12.9, "B": 10.0}}, "ground_state": {"method": "r²SCAN", "program": "our DFT code", "energy_above_hull_meV_per_atom": 198, "magnetic_order": "antiferromagnetic"}, "run_times": {"this_property": ["Our DFT code, r²SCAN single point with Bader charges (40 atoms, 180 k-points, spin-polarised): 4.1 min on 16 vCPUs (Intel Xeon)."]}}